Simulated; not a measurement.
{"step": "AlH(CH3)2* + TiBr4* → AlH(CH3)2Br* + TiBr3*", "face": "γ-TiAl(110)", "about": "Part of a network of reactions for the thermal atomic layer deposition of TiAl on itself. The slab was cut from the crystal at rev-vdW-DF2's lattice (a = 2.808, c = 4.064 Å), and is 8.4 Å thick, with its lowest 57% of atoms held and Al outermost. Its indices are those of the usual four-atom cell, whose a is √2 times that one. In rev-vdW-DF2 it had the lowest surface energy, by only 1 to 3%, of 8 endings of 5 low-index faces that aren't polar, each in its smallest cell, at chemical potentials midway between those of the film's equilibria with its two neighbouring solids. In rev-vdW-DF2's tests of this slab with Cl, CO and an adatom, a finer k-mesh than the energies' moved an energy of adsorption by up to 0.02 eV (1.3%), a wider cell (where the site was the same) by 0.02 eV (1.4%), and more held layers by 0.09 eV (6.0%), where the percentages are of those energies' mean size. The film is taken to be this form of the crystal, though it may grow in another, or be amorphous. The clean slab has no moment in rev-vdW-DF2, but r²SCAN+rVV10 has a magnetic state that is 5 meV an atom lower, which isn't used.", "method": "Plane-wave PAW DFT in our DFT code. rev-vdW-DF2 made the structures and vibrations, from starts that learned potentials proposed, and r²SCAN+rVV10, optB88-vdW and RPBE are single points on those structures. optB88-vdW is close kin to rev-vdW-DF2, so their agreement shows little, and RPBE has no dispersion, so it binds large fragments too weakly. A star marks what is adsorbed. Each fragment is alone in its cell on a clean face, where a film that grows is crowded and rough. Energies are electronic, with no zero-point energy unless they say so. The slab is Al48Ti36, with its lowest 48 atoms held, in a cell of 1.37 nm² by 27.5 Å, with a dipole correction. Its k-mesh is 2×2 shifted for structures and 3×3 for energies, which are extrapolated from a Gaussian smearing of 0.2 eV. Each energy had a search for lower electronic states. rev-vdW-DF2's also tested for a magnet, and the other methods have spin only where it found one. Wavenumbers are with the slab held still, so by the reduced mass the stretch of a bond to one of its atoms is too low, by up to about half where that atom is much the lighter. Reactants and products are each at their lowest found, and apart, from runs that aren't among those timed here. For a metal complex that any cycle doses, a whole silane, H2, O2, O3 and N2O, that is only among the forms in which it lands from the gas. Atoms count as bonded within 1.22 times the sum of their covalent radii plus 0.1 Å, and hollows of different stacking aren't told apart.", "search": "The learned potential PET-MAD began 36 scans and 80 guesses with the bonds half made, and refined the lowest. Another learned potential climbed from 32 copies of the lowest tops. DFT tried 3 of the lowest paths, and a lower one may exist. Moves between sites and conformers are taken to be faster than the step. One calculator jumped between all these structures, which is the likely cause of any warning on its trajectory's energy.", "known_errors": ["Against 15 barriers of small molecules on Ru, Rh, Ir and NiAl, derived from measurements (three are those of functionals that match molecular beams, one of them RPBE), the mean absolute error was 0.41 eV (46% of the mean size) in rev-vdW-DF2, 0.50 (55%) in r²SCAN+rVV10, 0.35 (39%) in optB88-vdW and 0.16 (18%) in RPBE. On average rev-vdW-DF2 put the 7 from the gas 0.56 eV (77%) too low, the 5 splittings on the surface 0.29 eV (31%) too low and the 3 recombinations 0.28 eV (22%) too high. In rev-vdW-DF2, 29 differences between them of over 0.2 eV (0.87 on average) were 58% off, and 86% had the right sign. So rev-vdW-DF2 missed our pass mark (0.2 eV and 25%, with differences under 50% off and 85% right in sign). RPBE met it. Trends between faces are barely tested. No measured case had a halogen, a precursor or a large ligand, or was on Mo or a silicide.", "In all 26 whole reactions that were checked against tabulated enthalpies (of metal halides, carbonyls and RuO₄), all four methods put the way from the gaseous precursor to the film too far uphill, by a mean 1.6 to 1.9 eV a molecule (47% to 57% of the mean size). Their spread doesn't show this error, and how it's shared among the steps is unknown.", "A random 162 steps were searched again on PET-MAD alone, about three times as hard and from another seed. In rev-vdW-DF2 its top was over 0.1 eV lower (about 14% of a typical barrier) in 24, and that much higher in 11. Only 10 of the lower ones were converged saddles that lead to the products, and those were at most 0.5 eV lower.", "As a test of the program alone, VASP made r²SCAN+rVV10 single points on the same structures for 1099 steps of smaller fragments without spin. Its barriers differed from our DFT code's by a mean 0.004 eV (0.6% of their mean size), and by at most 0.03."], "outcome": "The top is a saddle that was converged on DFT's forces, with a negative curvature along its mode. DFT relaxations from its two sides gave the structures before and after it. Those could stop at 0.05 eV/Å, so either may be a shelf and no true minimum.", "top_above_the_reactants_eV": {"rev-vdW-DF2": 1.38, "r²SCAN+rVV10": 1.54, "optB88-vdW": 1.23, "RPBE": 1.34, "range": "0.31 eV, 23% of their mean size (0.31 eV without RPBE)"}, "reaction_energy_eV": {"rev-vdW-DF2": 0.22, "r²SCAN+rVV10": 0.18, "optB88-vdW": 0.23, "RPBE": 0.15, "range": "0.08 eV, 41% of their mean size (0.05 eV without RPBE)", "signs": "agree"}, "rates": {"about": "By transition-state theory, at kT/h over the highest in free energy of the top and the two sides, with no tunnelling, diffusion or count of equivalent paths. Where two fragments meet, a constant is per site, and is to be multiplied by both coverages. The adsorbate's atoms vibrate harmonically on a rigid slab, with imaginary modes and those under 50 cm⁻¹ raised to that, which understates the entropy of what is loosely bound.", "°C": [200, 300, 400], "forward": {"rev-vdW-DF2_zero_point_change_to_the_top_eV": 0.0, "rev-vdW-DF2_prefactor_over_the_top_at_300_°C_per_s": "4.2e+12", "log10_rate_constant_per_s": {"rev-vdW-DF2": [-2.1, 0.5, 2.3], "r²SCAN+rVV10": [-3.8, -0.9, 1.1], "optB88-vdW": [-0.5, 1.8, 3.4], "RPBE": [-1.6, 0.9, 2.6], "range": [3.3, 2.7, 2.3], "range_without_RPBE": [3.3, 2.7, 2.3]}}, "backward": {"rev-vdW-DF2_zero_point_change_to_the_top_eV": -0.01, "rev-vdW-DF2_prefactor_over_the_top_at_300_°C_per_s": "3.1e+12", "log10_rate_constant_per_s": {"rev-vdW-DF2": [0.2, 2.3, 3.8], "r²SCAN+rVV10": [-1.9, 0.6, 2.4], "optB88-vdW": [1.9, 3.8, 5.1], "RPBE": [-0.1, 2.1, 3.7], "range": [3.8, 3.2, 2.7], "range_without_RPBE": [3.8, 3.2, 2.7]}}}, "in_rev-vdW-DF2": {"apart": {"AlH(CH3)2*": "Al to 2 Al and 2 Ti; C to 1 Al; H to 1 Al and 1 Ti", "TiBr4*": "Ti to 4 Al and 1 Ti; Br to 1 Al (×4)", "AlH(CH3)2Br*": "Al to 4 Al and 1 Ti; C to 1 Al (×2); H to 2 Ti", "TiBr3*": "Ti to 4 Al and 1 Ti; Br to 1 Al (×3)"}, "along_the_path": {"before": {"eV_against_the_top_on_the_structures_mesh": -1.19, "parting_Ti11–Br12_Å": 2.61, "forming_Al1–Br12_Å": 3.6, "bonded": "Al to 2 Al and 1 Ti; H to 1 Ti; Ti to 4 Al and 1 Ti; Br to 1 Al (×4)"}, "top": {"eV_against_the_top_on_the_structures_mesh": 0.0, "parting_Ti11–Br12_Å": 4.68, "forming_Al1–Br12_Å": 2.33, "bonded": "Al to 1 Al; C to 1 Al; H to 1 Al; Ti to 4 Al and 1 Ti; Br to 1 Al (×3)"}, "after": {"eV_against_the_top_on_the_structures_mesh": -0.08, "parting_Ti11–Br12_Å": 5.05, "forming_Al1–Br12_Å": 2.32, "bonded": "Al to 1 Al; C to 1 Al; H to 1 Al; Ti to 4 Al and 1 Ti; Br to 1 Al (×3)"}}, "at_the_top": {"bonds_to_the_slab_Å": {"Al1–Al(s)": [3.07], "C2–Al(s)": [2.34], "H10–Al(s)": [1.77], "Ti11–Ti(s)": [2.68], "Ti11–Al(s)": [2.83, 2.9, 2.97, 3.03], "Br13–Al(s)": [2.51], "Br14–Al(s)": [2.57], "Br15–Al(s)": [2.72]}, "own_bonds_Å": {"Al1–C2": 2.07, "Al1–C6": 1.97, "Al1–H10": 1.73, "Al1–Br12": 2.33, "Ti11–Br13": 2.63, "Ti11–Br14": 2.52, "Ti11–Br15": 2.48}, "bader_charge_e": -1.82, "bader_charges_e": {"Al1": 2.25, "C2": -0.88, "C6": -0.72, "Ti11": 1.1, "Br12": -0.79, "Br13": -0.71, "Br14": -0.67, "Br15": -0.64}, "work_function_eV": {"clean": 4.29, "with_it": 4.96}, "d_band_centre_of_the_bonded_atoms_when_clean_eV": 1.13, "moment_of_the_cell_μB": 0.22, "largest_move_of_a_slab_atom_Å": 0.18, "wavenumbers_cm-1": "72i 19 31 33 46 50 69 84 88 93 109 118 120 132 137 148 180 200 210 234 244 283 284 326 339 468 556 581 602 629 658 694 1173 1220 1366 1385 1399 1406 1520 2851 2882 2913 2980 3006 3009", "structure_Å": "Al1 0.00 0.00 2.65; C2 1.72 1.14 2.45; H3 2.73 1.04 2.02; H4 1.91 0.76 3.48; H5 1.50 2.21 2.55; C6 0.57 -1.81 3.21; H7 1.67 -1.87 3.22; H8 0.22 -1.99 4.24; H9 0.18 -2.63 2.59; H10 -1.17 0.03 1.37; Ti11 -4.52 -0.80 1.51; Br12 -1.25 1.32 4.10; Br13 -6.35 -2.34 2.60; Br14 -2.78 -2.25 2.61; Br15 -5.59 1.18 2.55; Al(s) 1.66 0.69 0.16; Al(s) -2.25 0.65 0.12; Ti(s) -4.40 -0.76 -1.16; Al(s) -2.33 -2.20 0.08; Al(s) -6.57 -2.15 0.11; Al(s) -6.55 0.68 0.06"}}, "doubts": ["Some of these results are doubtful; see the notes after them."], "notes_on_the_results": {"doubts": ["AlH(CH3)2Br* is 0.21 eV higher in rev-vdW-DF2 in the lowest pose found with no bond past the usual limit.", "TiBr3* has a moment, but r²SCAN+rVV10 would make the whole slab a magnet. So that method ran without spin, and its energy includes rev-vdW-DF2's change with spin, of -0.00 eV.", "TiBr3* has a moment in RPBE that differs from rev-vdW-DF2's by over 2 μB, so that energy may include the slab's own magnetism.", "The top has a moment, but r²SCAN+rVV10 would make the whole slab a magnet. So that method ran without spin, and its energy includes rev-vdW-DF2's change with spin, of -0.00 eV.", "The top has a moment in RPBE that differs from rev-vdW-DF2's by over 2 μB, so that energy may include the slab's own magnetism."]}, "run_times": ["a search for a fragment's poses with the learned potential PET-MAD (94 atoms): 965 s on 16 vCPUs (AMD EPYC).", "a search for a step's saddles with the learned potential PET-MAD (99 atoms): 4,447 s on 16 vCPUs (AMD EPYC).", "rev-vdW-DF2 search for a saddle and its ends in our DFT code, with the learned potential PET-MAD choosing the steps, 2 runs (99 atoms): 1,073 to 3,736 s each on 16 vCPUs (AMD EPYC, Intel Xeon).", "rev-vdW-DF2 relaxation of a slab in our DFT code (84 atoms): 24 s on 16 vCPUs (AMD EPYC).", "rev-vdW-DF2 single point on a slab in our DFT code, with a search for lower electronic states, 4 runs (84 to 99 atoms): 22 to 315 s each on 16 vCPUs (AMD EPYC).", "r²SCAN+rVV10 single point on a slab in our DFT code, with a search for lower electronic states, 2 runs (84 to 99 atoms): 122 to 165 s each on 16 vCPUs (AMD EPYC).", "optB88-vdW single point on a slab in our DFT code, with a search for lower electronic states, 2 runs (84 to 99 atoms): 37 to 522 s each on 16 vCPUs (AMD EPYC).", "RPBE single point on a slab in our DFT code, with a search for lower electronic states, 2 runs (84 to 99 atoms): 27 to 592 s each on 16 vCPUs (AMD EPYC).", "searches for saddles and their ends with a learned potential, and not DFT (99 atoms): 30 s on one shared H100.", "rev-vdW-DF2 relaxation of a held top in our DFT code, with the learned potential PET-MAD choosing the steps (99 atoms): 303 s on 16 vCPUs (Intel Xeon).", "rev-vdW-DF2 force constants of an adsorbate by finite differences in our DFT code, 3 runs (99 atoms): 960 to 2,396 s each on 16 vCPUs (AMD EPYC, Intel Xeon)."]}